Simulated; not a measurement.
{"formula": "MgZnSe2", "space_group": "Cm", "property": "large polarons", "method": {"name": "r²SCAN+rVV10, by Fröhlich's model and Feynman's solution of it, from the band masses, the Born charges and the vibrations at Γ, with the response to a field in r²SCAN", "program": "dft", "known_error": "In our tests on six simple semiconductors and halides, the electrons' coupling lay within 20% of the value that follows from measurements in five (listed by Devreese, arXiv:cond-mat/0004497) and was half of it in CuCl (whose measured phonon we took from memory), and holes, edges of d or f bands and compounds of Pb, Bi or Po weren't tested."}, "notes": ["Spin–orbit coupling is left out. Where the edge is made of the p, d or f levels of Se, it can change a mass severalfold, and the other values change with the mass.", "Masses are in electron masses, at the polar phonons' energy from each band edge, and α is the Fröhlich coupling. The model leaves out short-range forces, which can trap a carrier whatever its α.", "The remaining notes are on the crystal's structure and ground state.", "The gap in r²SCAN+rVV10 is typically 20 to 30% too narrow, by our tests."], "values": {"electron_frohlich_coupling": 0.543, "electron_polaron_binding_meV": 19, "electron_polaron_mass_m_e": 0.19, "hole_frohlich_coupling": 1.3, "hole_polaron_binding_meV": 47, "hole_polaron_mass_m_e": 1.2, "mean_longitudinal_polar_phonon_meV": 36}, "structure": {"cell": {"a": 13.558, "b": 4.078, "c": 7.106, "beta": 99.82}, "sites": [["Mg", "2a", 0, 0, 0], ["Mg", "2a", 0.2461, 0, 0.7402], ["Zn", "2a", 0.4944, 0, 0.492], ["Zn", "2a", 0.7483, 0, 0.2495], ["Se", "2a", 0.1913, 0, 0.0683], ["Se", "2a", 0.4371, 0, 0.8005], ["Se", "2a", 0.6781, 0, 0.5452], ["Se", "2a", 0.932, 0, 0.3161]], "relaxed_in": "r²SCAN+rVV10", "starting_structure": "a calculated one from the Alexandria database"}, "ground_state": {"method": "r²SCAN+rVV10", "program": "dft", "energy_above_hull_meV_per_atom": 26, "magnetic_order": "none"}, "notes_on_the_results": {"notes": ["ε∞ is 5.19 and ε₀ is 7.91, and 1/ε∞ − 1/ε₀, as a mean over directions, is 0.0661. The longitudinal polar modes that screen most lie between 27 and 42 meV.", "Electrons, at Γ: the conductivity mass is 0.17, and α uses ⟨√m⟩² = 0.17. Summed over the polar modes, α is 0.54, and with a mean phonon of 36 meV the length √(ħ/2mω) is 24.9 Å. The polaron is bound by 19.4 meV, and its mass is 0.19.", "Holes, at Γ: the conductivity mass is 0.92, and α uses ⟨√m⟩² = 1.0, over 3 bands. Summed over the polar modes, α is 1.30, and with a mean phonon of 36 meV the length √(ħ/2mω) is 10.3 Å. The polaron is bound by 47.2 meV, and its mass is 1.2. By direction and band, the masses run from about 0.16 to 3.6 or more, so one mass stands for them only roughly."]}, "run_times": {"this_property": ["r²SCAN+rVV10 finite-difference Γ-point phonons with their ground state (8 atoms, 80 k-points): 85 s on 16 vCPUs (AMD EPYC).", "r²SCAN DFPT permittivity and Born charges with their ground state (8 atoms, 80 k-points, 80-point k-mesh for the density and further k-points of its own for the field's response): 27 s on 16 vCPUs (AMD EPYC).", "r²SCAN+rVV10 single point with band energies (8 atoms, 60 k-points, bands at 105 k-points): 9 s on 16 vCPUs (AMD EPYC).", "Together these used 32 vCPU-minutes."]}}